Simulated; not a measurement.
{"material": "amorphous Sc₂Si₂O₇ on Ge", "family": "amorphous insulators on silicon, germanium and other cubic channels", "design": {"channel": "Ge", "host": "Sc", "guest": "Si", "share": 0.5, "nitrogen": 0}, "what": "one cell of amorphous Sc₂Si₂O₇", "formula": "Sc20O70Si20", "method": "Quenched from the melt with the learned potential PET-MAD, which also gave the vibrations, and relaxed with its cell in r²SCAN (our DFT code). The gap with vibrations is from one snapshot, so its difference from the gap at rest is noisy. A gap is at Γ. It passes over one filled level for every 20 anions, and up to as many empty ones that are spread over fewer than ten atoms. The optical permittivity is from r²SCAN in VASP.", "check_against_measurements": {"summary": "This method failed its check, against internal photoemission from one group on 12 channels and photoemission from seven groups on silicon. Between channels, a change in the insulator's conduction edge over the channel's valence edge was 0.68 eV off (root mean square), where 0.5 was allowed and predicting no change gives 0.70. A change of insulator was 0.69 eV off for electrons, against 0.64, and 0.87 for holes, against 0.92. Without silica, both were about twice as far off as predicting no change. Against internal photoemission, the conduction edges of insulators other than silica lay 0.5 eV too low on silicon, on average, and 0.5 eV too high on germanium. Barriers for holes were 0.7 eV too high on average, and Al₂O₃'s and HfO₂'s on silicon 0.9 to 2.3 eV too high. Nine of the alloy channels weren't compared, SiGe among them. The channel's gap, which the barrier for electrons subtracts, is unchecked, as are the density, the permittivity and the bonds.", "properties": {}}, "caveats": ["By our own rule, a cell is partly crystallised if its cations' strongest Bragg peak is over half a perfect crystal's. Glassy ones have 0.15 to 0.4 of it, and some lie between.", "The hybrid's gaps of these glasses can miss those of real films by about 2 eV either way. Silica's is 9.9 eV against a measured 8.9 (Afanas'ev and Stesmans, 2000)."], "quench_ps": 13.8, "partly_crystallised": false, "density_g_cm3": 2.748, "optical_permittivity_zz": 2.86, "gap_ev": {"r2scan": 4.926, "hse06": 5.86, "dielectric_dependent_pbe0": 7.636, "dielectric_dependent_pbe0_with_vibrations": 7.304}, "cations": {"Sc": {"anions_around": 5.45, "median_bond_angstrom": 2.088}, "Si": {"anions_around": 4.05, "median_bond_angstrom": 1.631}}, "largest_force_left_ev_angstrom": 0.04, "structure_from_learned_potential": {"lattice_angstrom": [[11.589, 0.0, 0.0], [0.0, 11.589, 0.0], [0.0, 0.0, 11.589]], "sites_fractional": [["Si", 0.9175, 0.7219, 0.4724], ["O", 0.8069, 0.6861, 0.5534], ["O", 0.5525, 0.7021, 0.7796], ["Si", 0.5438, 0.7335, 0.9178], ["Sc", 0.1439, 0.5105, 0.8569], ["Si", 0.9323, 0.6663, 0.9062], ["O", 0.2274, 0.2157, 0.134], ["Sc", 0.6473, 0.8946, 0.3876], ["Sc", 0.508, 0.4889, 0.0952], ["O", 0.9116, 0.6447, 0.3293], ["Sc", 0.4107, 0.4644, 0.5439], ["O", 0.3456, 0.2664, 0.9705], ["O", 0.5547, 0.0235, 0.4854], ["Sc", 0.9719, 0.3982, 0.0337], ["Sc", 0.7752, 0.348, 0.2218], ["Sc", 0.4234, 0.3541, 0.8279], ["O", 0.7859, 0.3606, 0.3915], ["O", 0.1151, 0.0487, 0.4381], ["Sc", 0.4126, 0.0902, 0.4106], ["O", 0.5357, 0.6238, 0.9996], ["O", 0.7269, 0.1724, 0.8755], ["O", 0.0057, 0.6222, 0.5336], ["O", 0.1509, 0.3976, 0.0012], ["Si", 0.6394, 0.1774, 0.7654], ["O", 0.1936, 0.6872, 0.8232], ["O", 0.5003, 0.1829, 0.7989], ["Sc", 0.0215, 0.2906, 0.6977], ["O", 0.6614, 0.0691, 0.6801], ["O", 0.1841, 0.8262, 0.2536], ["O", 0.2071, 0.1183, 0.7976], ["O", 0.2026, 0.8525, 0.9848], ["O", 0.9966, 0.4369, 0.4078], ["O", 0.2688, 0.4841, 0.4365], ["O", 0.7078, 0.5249, 0.6599], ["Si", 0.6023, 0.1022, 0.1926], ["Si", 0.9922, 0.5223, 0.2944], ["O", 0.0029, 0.2326, 0.0974], ["O", 0.6445, 0.8547, 0.5781], ["O", 0.0778, 0.0377, 0.1868], ["O", 0.6402, 0.4067, 0.1487], ["Sc", 0.286, 0.5341, 0.2791], ["O", 0.353, 0.7107, 0.3292], ["O", 0.4729, 0.5483, 0.2749], ["O", 0.8375, 0.9177, 0.0273], ["Si", 0.2605, 0.3361, 0.0578], ["Si", 0.0966, 0.1761, 0.1816], ["O", 0.8057, 0.8144, 0.3774], ["O", 0.5628, 0.1187, 0.0544], ["Si", 0.3191, 0.8381, 0.2695], ["O", 0.3651, 0.0039, 0.9613], ["Sc", 0.6539, 0.274, 0.0162], ["O", 0.1487, 0.2459, 0.549], ["O", 0.4079, 0.7845, 0.9171], ["Sc", 0.0048, 0.9248, 0.0642], ["O", 0.3328, 0.4269, 0.1373], ["O", 0.9487, 0.2145, 0.4707], ["Si", 0.6156, 0.4196, 0.6494], ["O", 0.5632, 0.3921, 0.5253], ["O", 0.3395, 0.1076, 0.5953], ["O", 0.4718, 0.1345, 0.244], ["O", 0.4988, 0.4764, 0.7154], ["O", 0.5081, 0.6273, 0.4963], ["O", 0.3038, 0.5942, 0.6304], ["Sc", 0.3707, 0.0658, 0.7652], ["O", 0.316, 0.4917, 0.8626], ["O", 0.9348, 0.6425, 0.7723], ["O", 0.8983, 0.3786, 0.602], ["O", 0.1182, 0.5581, 0.2559], ["O", 0.5726, 0.7607, 0.3269], ["Sc", 0.0727, 0.9176, 0.3377], ["Si", 0.578, 0.9732, 0.6171], ["Si", 0.8991, 0.3467, 0.4645], ["Si", 0.088, 0.0502, 0.8115], ["O", 0.8197, 0.3176, 0.0272], ["O", 0.0293, 0.0483, 0.9418], ["Sc", 0.376, 0.6249, 0.7759], ["Si", 0.7571, 0.8055, 0.0296], ["O", 0.6652, 0.3045, 0.7108], ["Sc", 0.6333, 0.6857, 0.6154], ["O", 0.0985, 0.2339, 0.3099], ["Sc", 0.8826, 0.552, 0.6447], ["O", 0.5385, 0.3814, 0.9511], ["O", 0.1007, 0.4532, 0.6994], ["O", 0.4705, 0.9455, 0.6994], ["Sc", 0.3929, 0.1302, 0.0753], ["Si", 0.1365, 0.805, 0.8677], ["O", 0.3565, 0.9431, 0.3494], ["Sc", 0.1577, 0.54, 0.5592], ["O", 0.3758, 0.8538, 0.1378], ["O", 0.6446, 0.9828, 0.2448], ["O", 0.0117, 0.7833, 0.9327], ["O", 0.7583, 0.7454, 0.1592], ["O", 0.9759, 0.324, 0.8596], ["O", 0.8065, 0.6974, 0.9525], ["O", 0.3324, 0.3336, 0.6531], ["Si", 0.0811, 0.1796, 0.4387], ["O", 0.918, 0.4607, 0.1942], ["O", 0.7063, 0.1943, 0.1951], ["O", 0.9607, 0.8368, 0.2112], ["Si", 0.3414, 0.8733, 0.0043], ["Si", 0.294, 0.2355, 0.5619], ["Sc", 0.9015, 0.1838, 0.9233], ["O", 0.3465, 0.2509, 0.4344], ["O", 0.0041, 0.8274, 0.463], ["O", 0.0011, 0.5607, 0.9653], ["Si", 0.4874, 0.6599, 0.3592], ["O", 0.6309, 0.8286, 0.9728], ["O", 0.9858, 0.1232, 0.7467], ["O", 0.1183, 0.9121, 0.7798], ["Si", 0.8536, 0.7637, 0.2575]]}, "structure_after_r2scan": {"lattice_angstrom": [[11.792, 0.111, -0.08], [0.111, 11.679, -0.016], [-0.08, -0.016, 11.325]], "sites_fractional": [["Si", 0.9164, 0.7218, 0.4784], ["O", 0.8074, 0.6888, 0.5608], ["O", 0.5499, 0.7015, 0.7757], ["Si", 0.543, 0.7321, 0.9167], ["Sc", 0.1458, 0.5141, 0.8602], ["Si", 0.942, 0.6652, 0.913], ["O", 0.2279, 0.2107, 0.1326], ["Sc", 0.6476, 0.8919, 0.3849], ["Sc", 0.5049, 0.4876, 0.096], ["O", 0.9139, 0.6446, 0.3297], ["Sc", 0.4096, 0.4677, 0.5413], ["O", 0.3438, 0.2644, 0.9669], ["O", 0.551, 0.0182, 0.4812], ["Sc", 0.972, 0.3954, 0.0325], ["Sc", 0.7755, 0.3513, 0.2225], ["Sc", 0.4213, 0.3551, 0.8265], ["O", 0.791, 0.3708, 0.3954], ["O", 0.1056, 0.0479, 0.4449], ["Sc", 0.4094, 0.0891, 0.4092], ["O", 0.5321, 0.6217, 0.9969], ["O", 0.7267, 0.1737, 0.8748], ["O", 0.0024, 0.6207, 0.5399], ["O", 0.1495, 0.3921, 0.9982], ["Si", 0.6376, 0.1787, 0.7633], ["O", 0.1957, 0.6878, 0.8246], ["O", 0.5016, 0.1841, 0.7973], ["Sc", 0.0257, 0.2922, 0.6984], ["O", 0.6599, 0.07, 0.677], ["O", 0.1792, 0.8226, 0.2509], ["O", 0.2072, 0.1052, 0.8003], ["O", 0.2073, 0.8604, 0.9775], ["O", 0.0024, 0.4385, 0.4108], ["O", 0.2673, 0.4846, 0.4336], ["O", 0.7047, 0.5252, 0.6607], ["Si", 0.6066, 0.1034, 0.1935], ["Si", 0.993, 0.5225, 0.2941], ["O", 0.0069, 0.2285, 0.0896], ["O", 0.6445, 0.8546, 0.579], ["O", 0.0783, 0.0354, 0.1868], ["O", 0.6414, 0.4124, 0.1496], ["Sc", 0.2818, 0.5371, 0.2747], ["O", 0.3509, 0.7166, 0.3331], ["O", 0.4657, 0.5524, 0.2734], ["O", 0.8361, 0.9159, 0.0229], ["Si", 0.2588, 0.3317, 0.0571], ["Si", 0.0989, 0.1716, 0.1781], ["O", 0.8039, 0.8099, 0.3806], ["O", 0.5656, 0.1237, 0.0529], ["Si", 0.3113, 0.8399, 0.2697], ["O", 0.3727, 0.0038, 0.9618], ["Sc", 0.6554, 0.2756, 0.0172], ["O", 0.1528, 0.2468, 0.5482], ["O", 0.4097, 0.7858, 0.9155], ["Sc", 0.0002, 0.9248, 0.0643], ["O", 0.3294, 0.4223, 0.1381], ["O", 0.9525, 0.2219, 0.4758], ["Si", 0.6138, 0.422, 0.6484], ["O", 0.5613, 0.3978, 0.5205], ["O", 0.3413, 0.1111, 0.5941], ["O", 0.4767, 0.1293, 0.245], ["O", 0.4985, 0.4762, 0.7168], ["O", 0.5045, 0.6305, 0.4981], ["O", 0.3005, 0.5909, 0.6306], ["Sc", 0.3727, 0.0674, 0.7666], ["O", 0.3162, 0.4928, 0.8667], ["O", 0.9566, 0.6301, 0.7788], ["O", 0.9029, 0.3866, 0.6071], ["O", 0.1152, 0.5577, 0.253], ["O", 0.5691, 0.7606, 0.3253], ["Sc", 0.0721, 0.9152, 0.3428], ["Si", 0.5779, 0.9729, 0.617], ["Si", 0.9043, 0.3537, 0.4674], ["Si", 0.0864, 0.0459, 0.8076], ["O", 0.8203, 0.3154, 0.0321], ["O", 0.0243, 0.0442, 0.9378], ["Sc", 0.3735, 0.6242, 0.7781], ["Si", 0.7599, 0.8042, 0.0244], ["O", 0.6623, 0.3047, 0.7077], ["Sc", 0.6309, 0.6865, 0.6145], ["O", 0.0972, 0.2307, 0.3085], ["Sc", 0.8779, 0.5544, 0.6509], ["O", 0.5342, 0.3781, 0.9545], ["O", 0.1126, 0.4448, 0.7031], ["O", 0.4734, 0.9486, 0.7017], ["Sc", 0.3987, 0.1314, 0.0746], ["Si", 0.1369, 0.8058, 0.8654], ["O", 0.3402, 0.9492, 0.348], ["Sc", 0.1554, 0.5358, 0.5594], ["O", 0.3722, 0.8528, 0.1392], ["O", 0.6524, 0.9828, 0.2407], ["O", 0.0184, 0.7818, 0.9385], ["O", 0.7637, 0.7431, 0.156], ["O", 0.9679, 0.3254, 0.8586], ["O", 0.8139, 0.6998, 0.9437], ["O", 0.3363, 0.3351, 0.6495], ["Si", 0.0804, 0.1799, 0.4406], ["O", 0.9181, 0.4576, 0.1958], ["O", 0.7033, 0.1985, 0.2011], ["O", 0.9571, 0.8408, 0.2157], ["Si", 0.3429, 0.8755, 0.0019], ["Si", 0.2953, 0.2381, 0.5577], ["Sc", 0.9008, 0.1843, 0.9216], ["O", 0.3436, 0.2495, 0.4266], ["O", 0.0009, 0.8255, 0.4674], ["O", 0.0059, 0.5619, 0.9819], ["Si", 0.4829, 0.6641, 0.3584], ["O", 0.6325, 0.8227, 0.9703], ["O", 0.9909, 0.1263, 0.74], ["O", 0.1083, 0.9076, 0.7724], ["Si", 0.8556, 0.7634, 0.2586]]}, "run_times": ["r²SCAN and HSE06 on the channel's crystal in our DFT code (8 atoms): 44 s on 16 vCPUs (Intel Xeon).", "melt, quench and vibrations of the glass with PET-MAD, 6 runs (110 atoms): 1,724 to 2,504 s each on 4 vCPUs (AMD EPYC).", "r²SCAN relaxation of the glass in our DFT code, 6 runs (110 atoms): 144 to 370 s each on 16 vCPUs (AMD EPYC, Intel Xeon).", "levels of the glass in our DFT code, once with HSE06 and twice with dielectric-dependent PBE0, 6 runs (110 atoms): 204 to 1,012 s each on 16 vCPUs (AMD EPYC).", "melt and quench of the insulator on the channel with PET-MAD, 10 runs (236 atoms): 1,069 to 1,780 s each on 16 vCPUs (AMD EPYC).", "r²SCAN relaxation of the stack in our DFT code, 10 runs (236 atoms): 254 to 833 s each on 16 vCPUs (AMD EPYC, Intel Xeon)."]}